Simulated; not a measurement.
{"property": "XPS core-level shifts at a defect", "host": "hexagonal La₂O₃", "formula": "La2O3", "space_group": "P-3m1", "defect": "Ge on a site of La next to a vacancy of O", "symbol": "Ge_La–v_O(+1)", "charge": 1, "series": ["Core-level shifts of Ge in hexagonal La₂O₃", "Core-level shifts of the host's atoms around a guest on a site of La next to a vacancy of O in hexagonal La₂O₃"], "method": "Every value is calculated by DFT, and not measured, in the plane-wave PAW program VASP 6.6.1. The cell has 120 sites, on a lattice from r²SCAN in our DFT code, with one mean-value k-point, a cutoff of 410 eV, a finer grid for the density than usual and the PAW files Ge_d_GW, La and O. The start is the lowest state of this charge in an earlier search of many sites, shapes and spins, in r²SCAN and HSE06. Its relaxation is in the meta-GGA r²SCAN, as a closed shell. That state's bonds, charges and core levels are used to choose at most three atoms, within 5.5 Å of the defect. On that structure, r²SCAN, the screened hybrid HSE06 and the GGA PBEsol give each one's binding energy as the difference of two total energies (ΔSCF), without and with a whole core hole. Its electron leaves the cell, the valence electrons relax, and the atoms and the other core electrons are held. The hole has no spin, and there is no spin–orbit coupling. Such an energy holds a constant of the PAW file, so only its shift is given, from a reference in the same supercell. Our own code aligns each cell with the perfect one by its far atoms' core levels, and takes out the potential of a charged defect's images, as Kumagai and Oba's point charges (Phys. Rev. B 89, 195205) in the crystal's calculated static permittivity. Bader charges are from critic2, with the smooth valence density summed in the whole density's basins, so they can differ from all-electron ones. The warm-ups start from neutral atoms' density, which in a charged cell draws a harmless warning from VASP's mixer (BRMIX).", "definitions": "A positive shift is to a higher binding energy. It's that between two peaks of one sample, with one Fermi level, in the limit of few defects. A defect that moves the Fermi level also moves all the peaks together, which isn't counted. A charged defect's own potential is counted, with no screening by free carriers or by a nearby defect of the other sign. The initial-state part is from the Kohn–Sham core level in the ground state, and the screening part is the rest, which is negative where the electrons screen the hole better than at the reference. The final state is the one that an SCF with a closed shell reached, and there are no satellites, widths or intensities. Few atoms lie beside a dilute defect, so a shift doesn't show that its peak could be seen. A small v is a vacancy.", "lab_check": "This method missed its lab check, whose mark was a mean miss of 25%. On 36 shifts of a host's atom with one or two known bonds changed, r²SCAN's mean miss was 0.63 eV, or 56% of the measured shifts' mean size (59% in HSE06 and 52% in PBEsol). Of the 34 that were measured at 0.3 eV or more, it gave 33 the right sign and 1 almost no shift, but it gave the smaller shift of Si–H in silicon the wrong sign. All are lines of O, C, Si, Ge or As, so no metal's line was checked, and none was measured at a lone defect in a bulk crystal. They are of the same bond at a surface, at an interface or in a film, where its strain, screening and charge differ. Our shift was too large in 13 of the 14 where our defect was charged (mostly O–H), and too small in 15 of the 22 where it was neutral. On 6 shifts between two forms of a guest, mostly in heavily doped or implanted samples, r²SCAN's mean miss was 2.55 eV (89%), with every sign right. Most of that miss is from two shifts in SiO₂ between forms of opposite charge, which it made about 2.5 times too large.", "known_error": "In our tests in r²SCAN, a cell about twice as large moved 35 shifts at 16 charged defects by a mean 0.02 eV (1.5% of their mean size) and at most 0.08, and 12 shifts at 6 neutral ones by a mean 0.04 eV (6%) and at most 0.15, at a deep defect in silicon. A cutoff of 600 eV with harder PAW files for the light elements moved 20 shifts by a mean 0.01 eV (0.7%). Like atoms' core levels in the perfect cells differ by up to 0.04 eV, and mostly by under 0.01, so a shift of under 0.1 eV means little. Searching 61 defects again, with three times the random moves, found a lower state at 7 of their 183 stable charges (4%).", "lines": [{"line": "Ge 2p", "atom": "Ge1", "which": "the defect's own Ge", "neighbours_in_r²SCAN": "3 O at 1.90 to 1.92 Å", "Bader_charge_in_r²SCAN_e": 1.22, "against": "the line of Ge_La(+1) in the same crystal", "shift_eV": {"r²SCAN": -1.05, "HSE06": -1.08, "PBEsol": -0.97}, "agreement_between_methods": "The three methods agree on the sign. They span 0.11 eV, or 11% of their mean size.", "parts_in_r²SCAN_eV": {"initial_state": -0.77, "screening": -0.28}, "alignment_and_images_included_in_r²SCAN_eV": -0.02, "reference_sites_in_r²SCAN": [{"neighbours": "4 O at 1.77 to 1.82 Å", "Bader_charge_e": 2.36}]}, {"line": "O 1s", "atom": "O4", "which": "the O whose bonds the defect changes most, or one of several such, which is on or near a site of its own, 1.9 Å from the nearest part of the defect", "neighbours_in_r²SCAN": "1 Ge at 1.92 Å and 3 La at 2.37 to 2.41 Å", "Bader_charge_in_r²SCAN_e": -1.38, "against": "the line of O on the same kind of site in the perfect crystal", "shift_eV": {"r²SCAN": 0.7, "HSE06": 0.72, "PBEsol": 0.63}, "shift_from_the_mean_line_of_all_its_sites_eV": {"r²SCAN": 0.83, "HSE06": 0.85, "PBEsol": 0.76}, "agreement_between_methods": "The three methods agree on the sign. They span 0.09 eV, or 13% of their mean size.", "parts_in_r²SCAN_eV": {"initial_state": 0.6, "screening": 0.1}, "alignment_and_images_included_in_r²SCAN_eV": -0.06, "reference_sites_in_r²SCAN": [{"share": 0.33, "neighbours": "6 La at 2.73 Å", "Bader_charge_e": -1.44, "shift_from_the_mean_eV": -0.27}, {"is_this_atom's": true, "share": 0.67, "neighbours": "4 La at 2.37 to 2.45 Å", "Bader_charge_e": -1.37, "shift_from_the_mean_eV": 0.13}]}, {"line": "O 1s", "atom": "O15", "which": "of the O at and around the defect, the one with the largest negative initial-state shift, which is on or near a site of its own, 3.5 Å from the nearest part of the defect", "neighbours_in_r²SCAN": "5 La at 2.41 to 2.77 Å", "Bader_charge_in_r²SCAN_e": -1.41, "against": "the line of O on the same kind of site in the perfect crystal", "shift_eV": {"r²SCAN": -0.15, "HSE06": -0.16, "PBEsol": -0.14}, "shift_from_the_mean_line_of_all_its_sites_eV": {"r²SCAN": -0.42, "HSE06": -0.43, "PBEsol": -0.4}, "agreement_between_methods": "The three methods agree on the sign. They span 0.02 eV, or 13% of their mean size.", "parts_in_r²SCAN_eV": {"initial_state": -0.22, "screening": 0.07}, "alignment_and_images_included_in_r²SCAN_eV": -0.06, "reference_sites_in_r²SCAN": [{"is_this_atom's": true, "share": 0.33, "neighbours": "6 La at 2.73 Å", "Bader_charge_e": -1.44, "shift_from_the_mean_eV": -0.27}, {"share": 0.67, "neighbours": "4 La at 2.37 to 2.45 Å", "Bader_charge_e": -1.37, "shift_from_the_mean_eV": 0.13}]}], "structure_in_r²SCAN": {"shape": "One Ge lies 0.65 Å from a 7-fold site of La, with 3 O at 1.90 to 1.92 Å. A 4-fold site of O is empty, 2.17 Å from the Ge. The empty site of O is of kind 2 of 2, which has 4 La at 2.37 to 2.45 Å in the perfect crystal.", "largest_force_eV_per_Å": 0.04, "triplet_above_the_closed_shell_at_this_structure_and_k_point_eV": 3.02, "nearest_and_most_shifted_atoms": {"columns": "atom, x, y and z (Å from the defect's middle), Bader charge (e), and initial-state shift (eV; Ge 2p, La 3d and O 1s) from its own site in the perfect crystal, or for one of the defect's own atoms from its reference", "rows": ["Ge1 0.943 -0.541 0.011 +1.22 -0.77", "O2 1.112 -2.433 -0.003 -1.36 +0.56", "O3 2.669 0.253 0.003 -1.36 +0.55", "O4 0.917 -0.524 -1.908 -1.38 +0.60", "La5 -2.958 -0.681 0.728 +2.07 +0.15", "La6 -0.882 2.908 0.719 +2.07 +0.18", "O7 -2.750 -0.508 -1.670 -1.38 +0.20", "O8 -0.934 2.658 -1.688 -1.39 +0.21", "La9 -0.997 0.582 -2.776 +2.08 +0.05", "O10 -2.643 1.532 1.951 -1.44 +0.26", "O11 -1.288 -1.881 2.198 -1.41 -0.20", "O12 1.018 2.068 2.187 -1.41 -0.21", "La13 2.996 0.522 -2.541 +2.10 +0.13", "La14 1.041 -2.841 -2.561 +2.10 +0.19", "O15 3.289 -1.899 2.277 -1.41 -0.22", "La16 -0.934 0.523 3.615 +2.11 +0.17", "La17 -0.922 -3.878 0.652 +2.11 +0.26", "La18 2.905 2.744 0.655 +2.11 +0.23", "La19 -2.880 3.935 -2.432 +2.10 +0.23", "La20 -2.930 -2.875 3.672 +2.09 -0.23"]}, "references": {"Ge_La(+1)": "One Ge lies 0.79 Å from a 7-fold site of La, with 4 O at 1.77 to 1.82 Å."}, "primitive_cell_Å": ["3.9352 0.0000 0.0000", "-1.9676 3.4080 0.0000", "0.0000 0.0000 6.1270"], "supercell_matrix": [[2, 4, 0], [2, -2, 0], [-1, -2, -2]], "nearest_image_Å": 13.6}, "run_times": ["r²SCAN relaxation in VASP, with core levels and a triplet's single point, 2 runs (119 to 120 atoms): 2,466 to 3,372 s each on 16 vCPUs (AMD EPYC).", "r²SCAN relaxation of the perfect cell in VASP, with core levels (120 atoms): 924 s on 16 vCPUs (AMD EPYC).", "r²SCAN single point in VASP, for Bader charges, with no result: 3,294 s on 16 vCPUs (AMD EPYC).", "r²SCAN single point in VASP, and its Bader charges in critic2 (120 atoms): 334 s on 32 vCPUs (AMD EPYC).", "r²SCAN single point in VASP, and its Bader charges in critic2, 2 runs (119 to 120 atoms): 813 to 990 s each on 16 vCPUs (AMD EPYC, Intel Xeon).", "r²SCAN single points without a core hole and with each, in VASP, from a semilocal warm-up, 3 runs (119 to 120 atoms): 2,070 to 2,287 s each on 16 vCPUs (AMD EPYC).", "HSE06 single point without a core hole, in VASP, from a semilocal warm-up, 3 runs (119 to 120 atoms): 1,653 to 1,922 s each on 16 vCPUs (AMD EPYC).", "HSE06 single point with a core hole, in VASP, from a semilocal warm-up, 6 runs (119 to 120 atoms): 1,311 to 2,298 s each on 16 vCPUs (AMD EPYC).", "PBEsol single points without a core hole and with each, in VASP, from a semilocal warm-up, 3 runs (119 to 120 atoms): 292 to 1,027 s each on 16 vCPUs (AMD EPYC).", "PBEsol single point without a core hole, in VASP, from a semilocal warm-up (120 atoms): 240 s on 16 vCPUs (AMD EPYC)."]}